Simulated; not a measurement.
{"formula": "La3ZnIn2", "space_group": "P4/mmm", "property": "optical response and colour of a metal", "method": {"name": "r²SCAN", "program": "dft", "known_error": "In our tests on 21 metals, its reflectance near 633 nm missed the measured one by 4 percentage points in the median, but by 19 to 28 in copper, TiN and AuAl₂, and in an earlier test by 38 in VN."}, "notes": ["The spectrum is that of independent particles, without local fields or spin–orbit coupling. The free electrons' damping isn't calculated, but taken as 0.1 eV. The transitions between bands are smeared by 0.1 eV, and their lifetimes, which would smooth peaks and dips, are left out.", "A reflectance is a flat surface's at normal incidence, and the colour is that of its mirror reflection in daylight. They and ε are means over polarisations. The film is free-standing and has that mean ε, and the sunlight is AM1.5G. The sphere is far smaller than the wavelength, and a value for a range is a mean over photon energy. The dip is the lowest clear local minimum from 390 to 750 nm, and its place is only rough.", "r²SCAN misplaces the f levels of La, so the transitions from or to them are unreliable.", "The lowest plasmon is taken as the first energy at which ε₁ rises through zero with an ε₂ under 2, or under 5 if that zero is sharp. The strongest peak of energy loss can lie far higher. Over 8 eV ε₁ often grazes zero, so the plasmon can be many eV wide, and another zero could have counted. Its energy hasn't been tested against measurement."], "structure": {"cell": {"a": 3.829, "c": 12.054}, "sites": [["La", "1a", 0, 0, 0], ["La", "2g", 0, 0, 0.3513], ["Zn", "1d", 0.5, 0.5, 0.5], ["In", "2h", 0.5, 0.5, 0.1774]], "relaxed_in": "r²SCAN", "starting_structure": "a calculated one from the Alexandria database"}, "values": {"unscreened_plasma_energy_of_free_electrons_eV": 3.21, "polarisation_of_plasmon_and_onset": "none, as they are those of the mean ε", "lowest_plasmon_eV": 11.65, "interband_onset_eV": null, "reflectance_percent": {"450 nm": 57, "550 nm": 63, "633 nm": 58, "650 nm": 57}, "permittivity_at_633_nm": {"ε1": -1.5, "ε2": 24}, "dip_in_reflectance": {"wavelength_nm": 650, "reflectance_percent": 57}, "interband_ε2": {"0.5 eV": 31, "0.75 eV": 33, "1 eV": 34, "1.25 eV": 35, "1.5 eV": 32, "2 eV": 24, "3 eV": 10, "5 eV": 6.0}, "plasmonic_quality_−ε1/ε2_at_633_nm": 0.06, "colour_CIELAB": {"L*": 83, "a*": -6, "b*": 4, "C*": 7}, "sunlight_absorbed_by_an_opaque_piece_percent": 40, "daylight_through_a_10_nm_film_percent": 19, "width_of_hyperbolic_range_eV": 0.0, "absorption_of_a_small_sphere_in_water_um2_per_um3": {"400 to 700 nm": 17, "700 to 1350 nm": 4.4}, "mean_interband_ε2_from_800_to_2500_nm": 33}, "ground_state": {"method": "r²SCAN", "program": "dft", "energy_above_hull_meV_per_atom": 16, "magnetic_order": "none"}, "notes_on_the_results": {"notes": ["The mean ε₁ first rises through zero at 0.57 eV, but with an ε₂ of 35 that is too damped to count as a plasmon. The lowest zero that is sharp, or has little loss, is the plasmon at 11.65 eV.", "Up to 8 eV, the mean ε₂ of the transitions between bands has a local peak of 7.1 at 4.8 eV. It is already over 1 at 0.3 eV, the lowest energy that is looked at, so no onset is given. A clear window, in which it stays under 1 just above the plasmon, is looked for only where the plasmon lies under 5 eV.", "At 633 nm, by axis, ε is −2.7 + 26i across c and 0.98 + 21i along c. Depending on the polarisation, it reflects 60% across c and 54% along c, a contrast of 6 points.", "Between 0.5 and 5 eV, a small sphere of it in water absorbs with its most prominent peak at 4.19 eV, where its cross-section for each volume is 78 μm² per μm³ and ε is −2.7 + 5.3i for the polarisation that absorbs most. The sphere's plasmon needs ε₁ near −3.5 and a small ε₂.", "From 4.31 eV to 4.64 eV, ε₁ is negative for one polarisation and positive for another, and that is the widest of several such stretches. But to count as hyperbolic it has to be larger in size than ε₂ in both, and no such range is 0.05 eV wide. Within that stretch it comes nearest at 4.49 eV, where ε is −0.83 + 5.0i across c and 0.93 + 6.2i along c."]}, "run_times": {"this_property": ["r²SCAN single point with independent-particle optics (6 atoms, 324 k-points, 85 empty bands, k·p interpolation between the k-points): 16 min on 4 vCPUs (AMD EPYC)."]}}